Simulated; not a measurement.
{"material": "amorphous HfO₂ on GaAs", "family": "amorphous oxides melted in DFT on cubic channels", "design": {"channel": "GaAs", "host": "Hf", "guest": null, "share": 0.4, "nitrogen": 0}, "what": "one periodic stack of amorphous HfO₂ and GaAs(001), with two interfaces", "formula": "Ga48Hf42As40O96", "method": "A stack is periodic, with two abrupt interfaces on GaAs(001), and has no native oxide, interlayer, hydrogen or fixed charge. Both of the channel's faces end in Ga. The insulator has just enough extra anions to take the electrons of the faces' cut bonds. The insulator was first melted and quenched between the faces by the learned potential PET-MAD. It was melted again by Langevin dynamics in r²SCAN (420 eV, Γ point, steps of 3 fs, every mass set to 25 u), for 3.6 ps at 4500 K, and cooled over 8.1 ps. The channel was held as the potential had left it, and its outer three planes were freed below 1100 K. Then r²SCAN relaxed it for up to about eight steps at one k-point, with the channel's inner planes held, and lined up the two sides by the potentials at their atoms. The insulator's edges are medians over 6 cells of the glass alone, which PET-MAD quenched and r²SCAN relaxed. They are from PBE0 with 1/ε∞ of exact exchange, in one snapshot of PET-MAD's zero-point and 300 K vibrations. The channel's edges are HSE06's at r²SCAN's lattice, with the valence edge raised as spin–orbit coupling raises r²SCAN's. The code is our DFT code, but for the channel's lattice and spin–orbit shift and the glass's ε∞, which are VASP's.", "check_against_measurements": {"summary": "This method failed its check, on eight pairs whose measured values were already known, all by internal photoemission in one group. The insulator's conduction edge over the channel's valence edge was 0.46 eV off about its mean miss (root mean square), where 0.35 was asked. The same stacks gave about 0.6 without the DFT melt, and one value for every pair would give 0.22. The edge lay 0.4 eV too low on silicon, on average, with ZrO₂'s 0.9 eV too low, and 0.4 eV too high on Ge and GaAs. Barriers for holes weren't scored. The channel's gap, which the barrier for electrons subtracts, is unchecked, as are the density, the permittivity and the bonds.", "properties": {}}, "caveats": ["The channel's faces keep much of the shape that the potential gave them. In trials, about three quarters of silicon's bonds to the insulator outlasted the DFT melt, and a third of Ge's and GaAs's. A silica-rich glass may melt only in part, as half or more of a silica layer's bonds outlasted it too.", "A stack has a gap if r²SCAN gives it over 0.3 eV at its one k-point. The others are averaged in, and the mean is unsound if they are the majority.", "By our own rule, a cell is partly crystallised if its cations' strongest Bragg peak is over half a perfect crystal's. Glassy ones have 0.15 to 0.4 of it, and some lie between.", "The hybrid's gaps of these glasses can miss those of real films by about 2 eV either way. Silica's is 9.9 eV against a measured 8.9 (Afanas'ev and Stesmans, 2000)."], "this_stack": {"electron_barrier_ev": 2.433, "hole_barrier_ev": 2.568, "r2scan_gap_at_one_k_point_ev": 1.686}, "mean_of_all_stacks": {"electron_barrier_ev": 2.107, "hole_barrier_ev": 2.893, "percent_with_a_gap": 100.0}, "partly_crystallised": false, "strongest_bragg_peak_of_the_cations": 0.302, "mean_atom_of_the_channel_faces": {"bonds_to_insulator_anions": 1.938, "bonds_to_insulator_cations": 0.0, "bonds_along_the_face": 0.0, "share_with_under_four_bonds": 0.062}, "largest_force_left_ev_angstrom": 0.062, "without_the_dft_melt": {"electron_barrier_ev": 2.524, "hole_barrier_ev": 2.476}, "share_of_face_bonds_that_outlasted_the_dft_melt": 0.41, "share_of_insulator_bonds_that_outlasted_it": 0.18, "oxygen_oxygen_bonds": 0, "structure_from_learned_potential": {"lattice_angstrom": [[11.336, 0.0, 0.0], [0.0, 11.336, 0.0], [0.0, 0.0, 31.056]], "sites_fractional": [["Ga", 0.997, 0.0005, 0.4586], ["Ga", 0.261, 0.2903, 0.4607], ["Ga", 0.0274, 0.5321, 0.4399], ["Ga", 0.2387, 0.7144, 0.4603], ["Ga", 0.5195, 0.0205, 0.4543], ["Ga", 0.7445, 0.243, 0.4499], ["Ga", 0.4818, 0.4839, 0.4673], ["Ga", 0.7627, 0.787, 0.4596], ["As", 0.132, 0.3788, 0.4054], ["As", 0.3734, 0.1399, 0.4157], ["As", 0.1347, 0.8745, 0.4184], ["As", 0.3829, 0.6207, 0.4136], ["As", 0.6195, 0.3828, 0.4144], ["As", 0.8853, 0.1275, 0.4067], ["As", 0.6253, 0.8785, 0.4091], ["As", 0.8658, 0.6392, 0.4123], ["Ga", 0.0033, 0.2538, 0.3625], ["Ga", 0.256, 0.0059, 0.3686], ["Ga", 0.0034, 0.7563, 0.3665], ["Ga", 0.258, 0.5077, 0.3635], ["Ga", 0.5006, 0.2525, 0.3665], ["Ga", 0.7528, 0.0015, 0.3642], ["Ga", 0.4998, 0.7508, 0.3659], ["Ga", 0.7482, 0.5012, 0.3663], ["As", 0.125, 0.125, 0.3194], ["As", 0.375, 0.375, 0.3194], ["As", 0.125, 0.625, 0.3194], ["As", 0.375, 0.875, 0.3194], ["As", 0.625, 0.125, 0.3194], ["As", 0.875, 0.375, 0.3194], ["As", 0.625, 0.625, 0.3194], ["As", 0.875, 0.875, 0.3194], ["Ga", 0.0, 0.0, 0.2738], ["Ga", 0.25, 0.25, 0.2738], ["Ga", 0.0, 0.5, 0.2738], ["Ga", 0.25, 0.75, 0.2738], ["Ga", 0.5, 0.0, 0.2738], ["Ga", 0.75, 0.25, 0.2738], ["Ga", 0.5, 0.5, 0.2738], ["Ga", 0.75, 0.75, 0.2738], ["As", 0.125, 0.375, 0.2281], ["As", 0.375, 0.125, 0.2281], ["As", 0.125, 0.875, 0.2281], ["As", 0.375, 0.625, 0.2281], ["As", 0.625, 0.375, 0.2281], ["As", 0.875, 0.125, 0.2281], ["As", 0.625, 0.875, 0.2281], ["As", 0.875, 0.625, 0.2281], ["Ga", 0.0, 0.25, 0.1825], ["Ga", 0.25, 0.0, 0.1825], ["Ga", 0.0, 0.75, 0.1825], ["Ga", 0.25, 0.5, 0.1825], ["Ga", 0.5, 0.25, 0.1825], ["Ga", 0.75, 0.0, 0.1825], ["Ga", 0.5, 0.75, 0.1825], ["Ga", 0.75, 0.5, 0.1825], ["As", 0.125, 0.125, 0.1369], ["As", 0.375, 0.375, 0.1369], ["As", 0.125, 0.625, 0.1369], ["As", 0.375, 0.875, 0.1369], ["As", 0.625, 0.125, 0.1369], ["As", 0.875, 0.375, 0.1369], ["As", 0.625, 0.625, 0.1369], ["As", 0.875, 0.875, 0.1369], ["Ga", 0.0012, 0.9992, 0.0873], ["Ga", 0.2485, 0.2481, 0.0901], ["Ga", 0.9938, 0.5022, 0.0929], ["Ga", 0.2477, 0.7516, 0.0908], ["Ga", 0.4973, 0.0064, 0.0937], ["Ga", 0.7489, 0.2502, 0.0876], ["Ga", 0.503, 0.4979, 0.0897], ["Ga", 0.7503, 0.7504, 0.0911], ["As", 0.1145, 0.3769, 0.0472], ["As", 0.376, 0.1213, 0.0453], ["As", 0.1255, 0.869, 0.0408], ["As", 0.3758, 0.6256, 0.0471], ["As", 0.6226, 0.3751, 0.0383], ["As", 0.8687, 0.1211, 0.0374], ["As", 0.6275, 0.8889, 0.0497], ["As", 0.871, 0.6206, 0.0439], ["Ga", 0.9674, 0.2838, 0.0], ["Ga", 0.2808, 0.9712, 0.9988], ["Ga", 0.0172, 0.7189, 0.9981], ["Ga", 0.2324, 0.514, 0.0052], ["Ga", 0.4998, 0.2326, 0.9953], ["Ga", 0.7174, 0.0112, 0.9927], ["Ga", 0.4933, 0.7721, 0.0091], ["Ga", 0.7677, 0.4848, 0.9927], ["O", 0.0655, 0.9527, 0.8632], ["Hf", 0.9537, 0.7486, 0.631], ["O", 0.4499, 0.9728, 0.7259], ["O", 0.8766, 0.2635, 0.5886], ["O", 0.0757, 0.4324, 0.5559], ["O", 0.2872, 0.7131, 0.5188], ["Hf", 0.9449, 0.4957, 0.7147], ["Hf", 0.4051, 0.8359, 0.5427], ["O", 0.5313, 0.7462, 0.7584], ["O", 0.6073, 0.7112, 0.8828], ["O", 0.89, 0.3319, 0.7474], ["O", 0.0866, 0.6165, 0.7355], ["O", 0.1178, 0.7515, 0.6619], ["O", 0.1083, 0.2181, 0.5883], ["Hf", 0.8414, 0.4278, 0.8954], ["O", 0.8809, 0.3812, 0.9636], ["Hf", 0.4122, 0.5627, 0.6404], ["O", 0.207, 0.9191, 0.7921], ["O", 0.5028, 0.1721, 0.8561], ["O", 0.8877, 0.5508, 0.7755], ["O", 0.4075, 0.8189, 0.8446], ["Hf", 0.8731, 0.9712, 0.8972], ["Hf", 0.8433, 0.4306, 0.6193], ["O", 0.2562, 0.7437, 0.906], ["O", 0.7561, 0.1031, 0.8956], ["O", 0.5092, 0.9502, 0.9031], ["O", 0.2243, 0.194, 0.7269], ["O", 0.5978, 0.96, 0.8145], ["O", 0.5618, 0.8103, 0.5702], ["O", 0.2721, 0.4667, 0.6835], ["O", 0.9339, 0.8383, 0.6933], ["O", 0.382, 0.8564, 0.9754], ["O", 0.5402, 0.5939, 0.8179], ["O", 0.579, 0.7413, 0.9597], ["Hf", 0.341, 0.3975, 0.9122], ["O", 0.7435, 0.5032, 0.846], ["Hf", 0.0385, 0.2238, 0.7428], ["O", 0.6536, 0.1089, 0.4738], ["O", 0.9176, 0.3509, 0.8433], ["O", 0.6183, 0.1284, 0.9711], ["Hf", 0.8885, 0.0067, 0.7009], ["O", 0.5313, 0.5854, 0.5983], ["Hf", 0.1539, 0.5949, 0.5478], ["O", 0.7248, 0.1863, 0.6851], ["Hf", 0.5934, 0.7742, 0.8175], ["O", 0.2887, 0.4013, 0.9709], ["O", 0.2699, 0.0284, 0.6686], ["O", 0.79, 0.5343, 0.5739], ["Hf", 0.4521, 0.7943, 0.7034], ["O", 0.9039, 0.0939, 0.76], ["O", 0.279, 0.9966, 0.8759], ["O", 0.0831, 0.96, 0.6239], ["O", 0.3904, 0.3894, 0.7552], ["O", 0.4641, 0.275, 0.939], ["Hf", 0.6407, 0.3454, 0.6895], ["O", 0.865, 1.0, 0.8309], ["O", 0.8079, 0.0062, 0.6441], ["Hf", 0.5866, 0.0519, 0.6932], ["Hf", 0.9061, 0.6871, 0.8218], ["Hf", 0.4956, 0.5557, 0.7573], ["O", 0.7304, 0.7407, 0.512], ["O", 0.2693, 0.841, 0.7135], ["Hf", 0.6557, 0.6323, 0.554], ["O", 0.1356, 0.2514, 0.494], ["O", 0.2602, 0.2597, 0.642], ["Hf", 0.1309, 0.1174, 0.6423], ["Hf", 0.0255, 0.9919, 0.7997], ["O", 0.081, 0.1753, 0.8057], ["Hf", 0.781, 0.3926, 0.793], ["Hf", 0.0913, 0.7939, 0.726], ["Hf", 0.7977, 0.0634, 0.5105], ["O", 0.6394, 0.4331, 0.7509], ["O", 0.9191, 0.6016, 0.6585], ["O", 0.5822, 0.8721, 0.6678], ["Hf", 0.5745, 0.5173, 0.8751], ["O", 0.3687, 0.7405, 0.6456], ["Hf", 0.6098, 0.1919, 0.9066], ["O", 0.7323, 0.0371, 0.5667], ["Hf", 0.4402, 0.0097, 0.8467], ["Hf", 0.3664, 0.283, 0.8148], ["Hf", 0.2791, 0.0202, 0.7407], ["Hf", 0.7522, 0.7359, 0.9288], ["Hf", 0.01, 0.2492, 0.5358], ["O", 0.5661, 0.5562, 0.5078], ["O", 0.7541, 0.7466, 0.8017], ["O", 0.3595, 0.3942, 0.4858], ["O", 0.7206, 0.9953, 0.7328], ["Hf", 0.4473, 0.7904, 0.9149], ["O", 0.3314, 0.6207, 0.7623], ["O", 0.7693, 0.9069, 0.9503], ["O", 0.9812, 0.074, 0.5143], ["O", 0.2307, 0.079, 0.9612], ["O", 0.7907, 0.7816, 0.6069], ["O", 0.6715, 0.3557, 0.9002], ["O", 0.4374, 0.5502, 0.9145], ["Hf", 0.2376, 0.869, 0.6407], ["O", 0.0499, 0.6961, 0.5779], ["O", 0.4552, 0.3983, 0.8518], ["O", 0.1172, 0.6066, 0.4806], ["O", 0.9489, 0.7221, 0.9448], ["O", 0.2597, 0.5316, 0.5966], ["O", 0.1698, 0.4712, 0.8907], ["O", 0.4419, 0.9414, 0.4965], ["O", 0.2098, 0.3883, 0.8027], ["O", 0.0853, 0.3885, 0.7265], ["O", 0.0874, 0.7133, 0.8485], ["O", 0.1311, 0.612, 0.9748], ["Hf", 0.221, 0.4959, 0.748], ["O", 0.8337, 0.2425, 0.5014], ["O", 0.7415, 0.555, 0.938], ["Hf", 0.158, 0.3878, 0.6156], ["O", 0.8523, 0.9231, 0.4739], ["O", 0.0123, 0.4048, 0.6463], ["Hf", 0.7377, 0.0644, 0.7941], ["O", 0.0828, 0.9896, 0.7322], ["O", 0.362, 0.1104, 0.7935], ["O", 0.7899, 0.4433, 0.683], ["O", 0.9433, 0.5673, 0.8802], ["O", 0.9847, 0.8158, 0.7825], ["O", 0.4844, 0.401, 0.6642], ["Hf", 0.0988, 0.6305, 0.9075], ["Hf", 0.7451, 0.1658, 0.6184], ["Hf", 0.0986, 0.3254, 0.8512], ["O", 0.9943, 0.0206, 0.9377], ["O", 0.8365, 0.7972, 0.8773], ["O", 0.0586, 0.2369, 0.9039], ["O", 0.686, 0.3343, 0.624], ["O", 0.3053, 0.9111, 0.5831], ["O", 0.7099, 0.2315, 0.8014], ["Hf", 0.1387, 0.0817, 0.9097], ["O", 0.9952, 0.1536, 0.682], ["O", 0.5881, 0.0733, 0.6282], ["Hf", 0.6678, 0.9014, 0.6107], ["Hf", 0.3557, 0.3015, 0.6943], ["Hf", 0.2179, 0.8389, 0.8515], ["O", 0.5046, 0.2078, 0.7073], ["O", 0.2688, 0.2607, 0.8693], ["O", 0.5003, 0.616, 0.6952]]}, "structure_after_r2scan_melt": {"lattice_angstrom": [[11.336, 0.0, 0.0], [0.0, 11.336, 0.0], [0.0, 0.0, 31.056]], "sites_fractional": [["Ga", 0.9816, 0.9621, 0.4554], ["Ga", 0.2581, 0.2573, 0.4614], ["Ga", 0.0076, 0.5226, 0.4549], ["Ga", 0.2288, 0.7152, 0.4648], ["Ga", 0.5161, 0.0214, 0.4511], ["Ga", 0.7426, 0.2277, 0.4596], ["Ga", 0.4716, 0.4765, 0.4593], ["Ga", 0.7526, 0.7705, 0.4588], ["As", 0.1261, 0.3756, 0.4135], ["As", 0.37, 0.1305, 0.4106], ["As", 0.1315, 0.8611, 0.4139], ["As", 0.3704, 0.6196, 0.4142], ["As", 0.6249, 0.375, 0.4166], ["As", 0.8796, 0.1197, 0.4138], ["As", 0.6277, 0.8781, 0.4083], ["As", 0.8705, 0.632, 0.4115], ["Ga", 0.0055, 0.2512, 0.3671], ["Ga", 0.2496, 0.9967, 0.3674], ["Ga", 0.9994, 0.7532, 0.366], ["Ga", 0.2477, 0.4996, 0.3662], ["Ga", 0.5007, 0.2513, 0.3661], ["Ga", 0.7547, 0.0001, 0.3655], ["Ga", 0.5001, 0.7484, 0.3654], ["Ga", 0.7515, 0.4979, 0.3682], ["As", 0.125, 0.125, 0.3194], ["As", 0.375, 0.375, 0.3194], ["As", 0.125, 0.625, 0.3194], ["As", 0.375, 0.875, 0.3194], ["As", 0.625, 0.125, 0.3194], ["As", 0.875, 0.375, 0.3194], ["As", 0.625, 0.625, 0.3194], ["As", 0.875, 0.875, 0.3194], ["Ga", 0.0, 0.0, 0.2738], ["Ga", 0.25, 0.25, 0.2738], ["Ga", 0.0, 0.5, 0.2738], ["Ga", 0.25, 0.75, 0.2738], ["Ga", 0.5, 0.0, 0.2738], ["Ga", 0.75, 0.25, 0.2738], ["Ga", 0.5, 0.5, 0.2738], ["Ga", 0.75, 0.75, 0.2738], ["As", 0.125, 0.375, 0.2281], ["As", 0.375, 0.125, 0.2281], ["As", 0.125, 0.875, 0.2281], ["As", 0.375, 0.625, 0.2281], ["As", 0.625, 0.375, 0.2281], ["As", 0.875, 0.125, 0.2281], ["As", 0.625, 0.875, 0.2281], ["As", 0.875, 0.625, 0.2281], ["Ga", 0.0, 0.25, 0.1825], ["Ga", 0.25, 0.0, 0.1825], ["Ga", 0.0, 0.75, 0.1825], ["Ga", 0.25, 0.5, 0.1825], ["Ga", 0.5, 0.25, 0.1825], ["Ga", 0.75, 0.0, 0.1825], ["Ga", 0.5, 0.75, 0.1825], ["Ga", 0.75, 0.5, 0.1825], ["As", 0.125, 0.125, 0.1369], ["As", 0.375, 0.375, 0.1369], ["As", 0.125, 0.625, 0.1369], ["As", 0.375, 0.875, 0.1369], ["As", 0.625, 0.125, 0.1369], ["As", 0.875, 0.375, 0.1369], ["As", 0.625, 0.625, 0.1369], ["As", 0.875, 0.875, 0.1369], ["Ga", 0.9966, 0.0025, 0.0897], ["Ga", 0.2503, 0.2527, 0.0909], ["Ga", 0.9953, 0.503, 0.0906], ["Ga", 0.2411, 0.7579, 0.0914], ["Ga", 0.4989, 0.0034, 0.0913], ["Ga", 0.7505, 0.2473, 0.0904], ["Ga", 0.5092, 0.4955, 0.0907], ["Ga", 0.7494, 0.7524, 0.0899], ["As", 0.1262, 0.3811, 0.0445], ["As", 0.3822, 0.135, 0.0435], ["As", 0.1131, 0.8722, 0.0419], ["As", 0.3807, 0.6332, 0.05], ["As", 0.6271, 0.3675, 0.0425], ["As", 0.8748, 0.132, 0.0394], ["As", 0.6336, 0.8894, 0.0435], ["As", 0.879, 0.632, 0.043], ["Ga", 0.9772, 0.2908, 0.9989], ["Ga", 0.263, 0.9911, 0.0072], ["Ga", 0.0163, 0.7281, 0.9879], ["Ga", 0.242, 0.5291, 0.0053], ["Ga", 0.518, 0.2355, 0.9913], ["Ga", 0.7242, 0.0359, 0.9924], ["Ga", 0.4687, 0.7897, 0.0107], ["Ga", 0.7651, 0.4923, 0.9979], ["O", 0.8068, 0.4038, 0.8905], ["Hf", 0.9813, 0.0355, 0.6366], ["O", 0.3671, 0.542, 0.6711], ["O", 0.2311, 0.8264, 0.7071], ["O", 0.9962, 0.7627, 0.5566], ["O", 0.4912, 0.7301, 0.5735], ["Hf", 0.1433, 0.3757, 0.5989], ["Hf", 0.5614, 0.8709, 0.5422], ["O", 0.1217, 0.4946, 0.9015], ["O", 0.7164, 0.8021, 0.8783], ["O", 0.5204, 0.4824, 0.7393], ["O", 0.1006, 0.9776, 0.6805], ["O", 0.4104, 0.7599, 0.6625], ["O", 0.2593, 0.7481, 0.5206], ["Hf", 0.1698, 0.4822, 0.8328], ["O", 0.4661, 0.3235, 0.944], ["Hf", 0.2409, 0.893, 0.6442], ["O", 0.3936, 0.9884, 0.6542], ["O", 0.3716, 0.8413, 0.8554], ["O", 0.9397, 0.689, 0.6763], ["O", 0.3358, 0.4763, 0.8597], ["Hf", 0.3464, 0.9423, 0.915], ["Hf", 0.6252, 0.6034, 0.5538], ["O", 0.4496, 0.6603, 0.9109], ["O", 0.551, 0.4273, 0.8738], ["O", 0.5226, 0.6501, 0.8231], ["O", 0.2073, 0.0034, 0.8704], ["O", 0.4493, 0.2962, 0.8155], ["O", 0.7138, 0.5968, 0.6839], ["O", 0.2226, 0.8654, 0.7912], ["O", 0.4729, 0.9171, 0.4939], ["O", 0.1949, 0.3292, 0.7938], ["O", 0.3354, 0.512, 0.9562], ["O", 0.7497, 0.9619, 0.9413], ["Hf", 0.4194, 0.2737, 0.8807], ["O", 0.9354, 0.7487, 0.9393], ["Hf", 0.6606, 0.3612, 0.6129], ["O", 0.6174, 0.1263, 0.4804], ["O", 0.0721, 0.5119, 0.7758], ["O", 0.989, 0.9955, 0.9299], ["Hf", 0.7001, 0.475, 0.7274], ["O", 0.6633, 0.8352, 0.6822], ["Hf", 0.1331, 0.6636, 0.5541], ["O", 0.1632, 0.6033, 0.7117], ["Hf", 0.511, 0.8977, 0.698], ["O", 0.6163, 0.1317, 0.9621], ["O", 0.2466, 0.2372, 0.8773], ["O", 0.7206, 0.7041, 0.5948], ["Hf", 0.3279, 0.6695, 0.7181], ["O", 0.8152, 0.3222, 0.7228], ["O", 0.5529, 0.9612, 0.8332], ["O", 0.7893, 0.2486, 0.5193], ["O", 0.5011, 0.999, 0.7517], ["O", 0.6085, 0.1921, 0.8578], ["Hf", 0.47, 0.4915, 0.8073], ["O", 0.8651, 0.5316, 0.7512], ["O", 0.7221, 0.9615, 0.5439], ["Hf", 0.5143, 0.1134, 0.6307], ["Hf", 0.8702, 0.8779, 0.9018], ["Hf", 0.546, 0.771, 0.8695], ["O", 0.1524, 0.9947, 0.5996], ["O", 0.517, 0.4975, 0.6], ["Hf", 0.3835, 0.6388, 0.6136], ["O", 0.0415, 0.284, 0.5527], ["O", 0.1988, 0.1562, 0.4988], ["Hf", 0.1083, 0.1149, 0.5496], ["Hf", 0.9564, 0.3051, 0.6703], ["O", 0.0653, 0.2114, 0.63], ["Hf", 0.9016, 0.0749, 0.8188], ["Hf", 0.997, 0.6466, 0.732], ["Hf", 0.8969, 0.9082, 0.5506], ["O", 0.6763, 0.4483, 0.7972], ["O", 0.8821, 0.1386, 0.6756], ["O", 0.5514, 0.2841, 0.5572], ["Hf", 0.9351, 0.3828, 0.7789], ["O", 0.6095, 0.0649, 0.6808], ["Hf", 0.6222, 0.0308, 0.8967], ["O", 0.7325, 0.464, 0.563], ["Hf", 0.5221, 0.1347, 0.7984], ["Hf", 0.7054, 0.342, 0.8462], ["Hf", 0.1934, 0.167, 0.8196], ["Hf", 0.9744, 0.3962, 0.907], ["Hf", 0.8985, 0.3916, 0.5488], ["O", 0.5057, 0.5223, 0.5147], ["O", 0.8113, 0.0518, 0.7623], ["O", 0.3675, 0.3606, 0.4873], ["O", 0.6321, 0.3747, 0.6767], ["Hf", 0.5052, 0.5021, 0.9309], ["O", 0.0774, 0.0619, 0.7813], ["O", 0.9844, 0.8942, 0.848], ["O", 0.9386, 0.074, 0.5752], ["O", 0.3646, 0.8808, 0.982], ["O", 0.5245, 0.0284, 0.5741], ["O", 0.896, 0.4166, 0.9721], ["O", 0.4391, 0.0991, 0.8965], ["Hf", 0.4013, 0.9046, 0.7958], ["O", 0.2289, 0.7389, 0.6089], ["O", 0.3432, 0.0812, 0.8009], ["O", 0.1162, 0.6056, 0.4861], ["O", 0.2387, 0.0532, 0.953], ["O", 0.4632, 0.2777, 0.6369], ["O", 0.3162, 0.5421, 0.7705], ["O", 0.6606, 0.7331, 0.5081], ["O", 0.9944, 0.8046, 0.7578], ["O", 0.109, 0.4123, 0.664], ["O", 0.2184, 0.8022, 0.9134], ["O", 0.1482, 0.6353, 0.9731], ["Hf", 0.1835, 0.4213, 0.7298], ["O", 0.9044, 0.4571, 0.4932], ["O", 0.6459, 0.5425, 0.963], ["Hf", 0.4087, 0.3862, 0.5524], ["O", 0.8668, 0.8646, 0.4815], ["O", 0.0352, 0.3156, 0.7328], ["Hf", 0.7376, 0.1486, 0.7184], ["O", 0.5204, 0.8971, 0.9184], ["O", 0.2813, 0.5159, 0.5807], ["O", 0.6808, 0.1817, 0.6094], ["O", 0.0033, 0.4041, 0.8422], ["O", 0.1762, 0.6586, 0.8495], ["O", 0.2756, 0.2846, 0.5741], ["Hf", 0.2467, 0.6252, 0.9132], ["Hf", 0.781, 0.7396, 0.6523], ["Hf", 0.1086, 0.9227, 0.7434], ["O", 0.8393, 0.252, 0.8131], ["O", 0.7924, 0.0355, 0.8642], ["O", 0.0301, 0.2557, 0.9411], ["O", 0.8809, 0.8919, 0.6212], ["O", 0.0274, 0.9927, 0.5118], ["O", 0.8455, 0.3586, 0.6228], ["Hf", 0.1014, 0.1067, 0.9133], ["O", 0.6113, 0.2201, 0.755], ["O", 0.4405, 0.7855, 0.748], ["Hf", 0.6646, 0.1385, 0.5454], ["Hf", 0.4502, 0.394, 0.6881], ["Hf", 0.1516, 0.837, 0.8508], ["O", 0.0403, 0.5043, 0.5713], ["O", 0.0316, 0.1596, 0.8547], ["O", 0.3204, 0.3192, 0.715]]}, "structure_after_r2scan": {"lattice_angstrom": [[11.336, 0.0, 0.0], [0.0, 11.336, 0.0], [0.0, 0.0, 31.056]], "sites_fractional": [["Ga", 0.9825, 0.9593, 0.4571], ["Ga", 0.2576, 0.25, 0.4601], ["Ga", 0.0048, 0.5134, 0.4546], ["Ga", 0.2244, 0.7132, 0.4648], ["Ga", 0.5163, 0.0166, 0.4513], ["Ga", 0.7393, 0.2289, 0.4608], ["Ga", 0.4665, 0.4675, 0.4597], ["Ga", 0.7511, 0.7668, 0.4591], ["As", 0.1253, 0.3722, 0.4136], ["As", 0.3734, 0.1274, 0.4105], ["As", 0.1295, 0.8608, 0.4138], ["As", 0.3695, 0.6184, 0.4152], ["As", 0.6249, 0.3717, 0.4162], ["As", 0.8792, 0.1183, 0.415], ["As", 0.6278, 0.8768, 0.4084], ["As", 0.8681, 0.6305, 0.412], ["Ga", 0.0004, 0.2488, 0.3673], ["Ga", 0.248, 0.9966, 0.3669], ["Ga", 0.9981, 0.7492, 0.3658], ["Ga", 0.2478, 0.4971, 0.3664], ["Ga", 0.5017, 0.2506, 0.3661], ["Ga", 0.7538, 0.002, 0.365], ["Ga", 0.4972, 0.7467, 0.367], ["Ga", 0.748, 0.4994, 0.3673], ["As", 0.125, 0.125, 0.3194], ["As", 0.375, 0.375, 0.3194], ["As", 0.125, 0.625, 0.3194], ["As", 0.375, 0.875, 0.3194], ["As", 0.625, 0.125, 0.3194], ["As", 0.875, 0.375, 0.3194], ["As", 0.625, 0.625, 0.3194], ["As", 0.875, 0.875, 0.3194], ["Ga", 0.0, 0.0, 0.2738], ["Ga", 0.25, 0.25, 0.2738], ["Ga", 0.0, 0.5, 0.2738], ["Ga", 0.25, 0.75, 0.2738], ["Ga", 0.5, 0.0, 0.2738], ["Ga", 0.75, 0.25, 0.2738], ["Ga", 0.5, 0.5, 0.2738], ["Ga", 0.75, 0.75, 0.2738], ["As", 0.125, 0.375, 0.2281], ["As", 0.375, 0.125, 0.2281], ["As", 0.125, 0.875, 0.2281], ["As", 0.375, 0.625, 0.2281], ["As", 0.625, 0.375, 0.2281], ["As", 0.875, 0.125, 0.2281], ["As", 0.625, 0.875, 0.2281], ["As", 0.875, 0.625, 0.2281], ["Ga", 0.0, 0.25, 0.1825], ["Ga", 0.25, 0.0, 0.1825], ["Ga", 0.0, 0.75, 0.1825], ["Ga", 0.25, 0.5, 0.1825], ["Ga", 0.5, 0.25, 0.1825], ["Ga", 0.75, 0.0, 0.1825], ["Ga", 0.5, 0.75, 0.1825], ["Ga", 0.75, 0.5, 0.1825], ["As", 0.125, 0.125, 0.1369], ["As", 0.375, 0.375, 0.1369], ["As", 0.125, 0.625, 0.1369], ["As", 0.375, 0.875, 0.1369], ["As", 0.625, 0.125, 0.1369], ["As", 0.875, 0.375, 0.1369], ["As", 0.625, 0.625, 0.1369], ["As", 0.875, 0.875, 0.1369], ["Ga", 0.9968, 0.0014, 0.0883], ["Ga", 0.2509, 0.2512, 0.0904], ["Ga", 0.9965, 0.504, 0.0899], ["Ga", 0.2429, 0.7563, 0.0916], ["Ga", 0.4988, 0.0042, 0.0911], ["Ga", 0.7498, 0.2484, 0.0899], ["Ga", 0.5064, 0.4949, 0.0904], ["Ga", 0.7532, 0.7493, 0.0894], ["As", 0.1264, 0.3794, 0.044], ["As", 0.3805, 0.133, 0.0434], ["As", 0.112, 0.8683, 0.0416], ["As", 0.3786, 0.6312, 0.0491], ["As", 0.6272, 0.3671, 0.042], ["As", 0.8716, 0.1316, 0.0384], ["As", 0.631, 0.8862, 0.0437], ["As", 0.8776, 0.6291, 0.041], ["Ga", 0.9749, 0.2905, 0.9979], ["Ga", 0.2583, 0.9893, 0.0072], ["Ga", 0.0179, 0.7239, 0.9874], ["Ga", 0.2407, 0.5254, 0.0042], ["Ga", 0.5181, 0.2329, 0.9905], ["Ga", 0.7226, 0.029, 0.9925], ["Ga", 0.4694, 0.7901, 0.0088], ["Ga", 0.7599, 0.4918, 0.9973], ["O", 0.8005, 0.3897, 0.8899], ["Hf", 0.9779, 0.0311, 0.6367], ["O", 0.3604, 0.5313, 0.6705], ["O", 0.2317, 0.8168, 0.7075], ["O", 0.9979, 0.7584, 0.557], ["O", 0.4893, 0.7234, 0.5734], ["Hf", 0.1393, 0.3693, 0.5992], ["Hf", 0.5608, 0.8652, 0.5419], ["O", 0.1169, 0.4908, 0.9016], ["O", 0.7118, 0.7863, 0.8792], ["O", 0.515, 0.4778, 0.7387], ["O", 0.0956, 0.9636, 0.68], ["O", 0.411, 0.7494, 0.6642], ["O", 0.2551, 0.7416, 0.5208], ["Hf", 0.1653, 0.4738, 0.8327], ["O", 0.4647, 0.3169, 0.9429], ["Hf", 0.2384, 0.8867, 0.6448], ["O", 0.3925, 0.9797, 0.655], ["O", 0.366, 0.8361, 0.856], ["O", 0.9357, 0.6769, 0.6744], ["O", 0.3312, 0.4644, 0.8601], ["Hf", 0.3417, 0.9387, 0.9142], ["Hf", 0.6247, 0.5985, 0.5539], ["O", 0.4412, 0.6552, 0.9095], ["O", 0.5489, 0.4194, 0.8727], ["O", 0.5144, 0.6434, 0.8229], ["O", 0.2008, 0.9986, 0.8699], ["O", 0.4391, 0.2859, 0.8158], ["O", 0.7115, 0.5952, 0.6858], ["O", 0.2175, 0.8576, 0.7911], ["O", 0.4728, 0.9154, 0.4941], ["O", 0.1877, 0.318, 0.7936], ["O", 0.3323, 0.5048, 0.9553], ["O", 0.7421, 0.953, 0.9417], ["Hf", 0.41, 0.2676, 0.881], ["O", 0.9368, 0.7487, 0.9385], ["Hf", 0.6566, 0.3531, 0.6116], ["O", 0.6169, 0.1238, 0.4803], ["O", 0.0687, 0.5039, 0.7754], ["O", 0.9777, 0.9946, 0.9292], ["Hf", 0.6958, 0.4678, 0.7269], ["O", 0.6636, 0.8336, 0.683], ["Hf", 0.1313, 0.6546, 0.5535], ["O", 0.16, 0.5932, 0.7111], ["Hf", 0.5103, 0.888, 0.6989], ["O", 0.614, 0.1246, 0.9629], ["O", 0.239, 0.2312, 0.8764], ["O", 0.7211, 0.6975, 0.5943], ["Hf", 0.3246, 0.6592, 0.7187], ["O", 0.8102, 0.3139, 0.723], ["O", 0.5482, 0.9551, 0.8339], ["O", 0.7893, 0.2397, 0.5202], ["O", 0.4993, 0.9899, 0.7526], ["O", 0.6048, 0.1829, 0.8579], ["Hf", 0.4684, 0.4828, 0.8067], ["O", 0.8603, 0.5232, 0.752], ["O", 0.72, 0.9554, 0.5434], ["Hf", 0.5113, 0.1063, 0.6313], ["Hf", 0.8622, 0.8712, 0.9023], ["Hf", 0.5432, 0.763, 0.8695], ["O", 0.1568, 0.9934, 0.6006], ["O", 0.515, 0.4929, 0.599], ["Hf", 0.3813, 0.6332, 0.6138], ["O", 0.0375, 0.277, 0.5534], ["O", 0.1973, 0.1492, 0.4983], ["Hf", 0.1092, 0.1111, 0.5503], ["Hf", 0.95, 0.2959, 0.6704], ["O", 0.0573, 0.2043, 0.6308], ["Hf", 0.8991, 0.0636, 0.8191], ["Hf", 0.993, 0.634, 0.7301], ["Hf", 0.8975, 0.9002, 0.5507], ["O", 0.6659, 0.4408, 0.7969], ["O", 0.8773, 0.128, 0.6769], ["O", 0.55, 0.2793, 0.5556], ["Hf", 0.9307, 0.3746, 0.7789], ["O", 0.605, 0.0605, 0.6822], ["Hf", 0.618, 0.0267, 0.8967], ["O", 0.7297, 0.4581, 0.5627], ["Hf", 0.5162, 0.1262, 0.7994], ["Hf", 0.6993, 0.332, 0.8449], ["Hf", 0.1877, 0.1559, 0.8188], ["Hf", 0.9678, 0.3945, 0.907], ["Hf", 0.8948, 0.3855, 0.5481], ["O", 0.5019, 0.5126, 0.515], ["O", 0.8115, 0.0412, 0.7631], ["O", 0.3617, 0.3566, 0.4877], ["O", 0.6299, 0.3695, 0.6757], ["Hf", 0.5021, 0.496, 0.9296], ["O", 0.0706, 0.0545, 0.7801], ["O", 0.978, 0.8867, 0.8477], ["O", 0.9367, 0.0645, 0.5749], ["O", 0.3633, 0.8804, 0.9806], ["O", 0.5219, 0.0215, 0.5745], ["O", 0.8919, 0.4165, 0.9715], ["O", 0.4324, 0.0935, 0.8973], ["Hf", 0.3962, 0.8936, 0.7957], ["O", 0.2284, 0.7337, 0.6093], ["O", 0.3382, 0.0699, 0.7999], ["O", 0.1086, 0.6039, 0.4864], ["O", 0.2303, 0.0494, 0.9529], ["O", 0.461, 0.2713, 0.6362], ["O", 0.3109, 0.5292, 0.771], ["O", 0.6586, 0.7269, 0.5078], ["O", 0.9933, 0.7909, 0.7559], ["O", 0.1027, 0.4044, 0.6634], ["O", 0.2113, 0.797, 0.9131], ["O", 0.1492, 0.6322, 0.9728], ["Hf", 0.1809, 0.4098, 0.7298], ["O", 0.9019, 0.4427, 0.4907], ["O", 0.6401, 0.5392, 0.9616], ["Hf", 0.4055, 0.3801, 0.5526], ["O", 0.8667, 0.861, 0.4826], ["O", 0.0313, 0.3058, 0.7324], ["Hf", 0.7352, 0.1393, 0.7205], ["O", 0.5161, 0.89, 0.9179], ["O", 0.2744, 0.5096, 0.5806], ["O", 0.6769, 0.1745, 0.6096], ["O", 0.9978, 0.3994, 0.8418], ["O", 0.173, 0.6525, 0.8487], ["O", 0.2721, 0.2759, 0.5743], ["Hf", 0.2447, 0.6198, 0.9124], ["Hf", 0.7807, 0.7347, 0.6519], ["Hf", 0.1056, 0.9115, 0.7429], ["O", 0.8358, 0.2439, 0.8119], ["O", 0.7828, 0.0231, 0.8639], ["O", 0.0292, 0.2543, 0.9412], ["O", 0.8785, 0.8866, 0.6221], ["O", 0.0309, 0.9847, 0.5128], ["O", 0.8419, 0.3523, 0.6225], ["Hf", 0.0961, 0.102, 0.9132], ["O", 0.6109, 0.21, 0.7577], ["O", 0.438, 0.7751, 0.7482], ["Hf", 0.6627, 0.1307, 0.5453], ["Hf", 0.4477, 0.3863, 0.6871], ["Hf", 0.1472, 0.8307, 0.8514], ["O", 0.034, 0.496, 0.5714], ["O", 0.0278, 0.1512, 0.8539], ["O", 0.3176, 0.3098, 0.7151]]}, "definitions": "The barrier for holes is the channel's valence edge less the insulator's, and that for electrons is the insulator's conduction edge less the channel's. By our own rule, the glass's valence edge passes over one filled level for every 20 anions, which in oxides usually puts it 0.2 to 0.7 eV under the highest, and with nitrogen can put it further. Its conduction edge passes over up to as many empty levels that are spread over fewer than ten atoms.", "run_times": ["r²SCAN and HSE06 on the channel's crystal in our DFT code (8 atoms): 46 s on 16 vCPUs (Intel Xeon).", "melt, quench and vibrations of the glass with PET-MAD, 6 runs (99 atoms): 858 to 1,550 s each on 4 vCPUs (AMD EPYC, Intel Xeon).", "r²SCAN relaxation of the glass in our DFT code, 6 runs (99 atoms): 121 to 575 s each on 16 vCPUs (AMD EPYC, Intel Xeon).", "levels of the glass in our DFT code, once with HSE06 and twice with dielectric-dependent PBE0, 6 runs (99 atoms): 457 to 883 s each on 16 vCPUs (AMD EPYC, Intel Xeon).", "melt and quench of the insulator on the channel with PET-MAD, 4 runs (226 atoms): 659 to 1,339 s each on 16 vCPUs (AMD EPYC, Intel Xeon).", "r²SCAN dynamics of the stack in our DFT code, 156 runs (226 atoms): 999 to 6,474 s each on 16 vCPUs (AMD EPYC, Intel Xeon).", "r²SCAN relaxation of the stack in our DFT code, 8 runs (226 atoms): 208 to 489 s each on 16 vCPUs (AMD EPYC, Intel Xeon)."]}